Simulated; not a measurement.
{"material": "β-Al₁.₅In₀.₅O₃/β-In₀.₂₅Ga₁.₇₅O₃ on β-Al₀.₂₅In₀.₂₅Ga₁.₅O₃(010)", "family": "junctions of β-Ga₂O₃'s alloys", "design": {"substrate": "beta-Al0.25In0.25Ga1.5O3", "face": "010", "first": "beta-Al1.5In0.5O3", "second": "beta-In0.25Ga1.75O3"}, "junction": "β-Al₁.₅In₀.₅O₃/β-In₀.₂₅Ga₁.₇₅O₃ on β-Al₀.₂₅In₀.₂₅Ga₁.₅O₃(010)", "structure": "β-gallia", "substrate": "β-Al₀.₂₅In₀.₂₅Ga₁.₅O₃", "face": "(010)", "method": {"program": "dft", "version": "0.2.0 for most permittivities and relaxations of superlattices", "settings": "PAW at 520 eV. Each layer is relaxed in r²SCAN as a strained bulk crystal. Its band edges are those of a dielectric-dependent hybrid, which is PBE0 with its share of exact exchange set once to the inverse of the layer's electronic permittivity in r²SCAN. r²SCAN adds the shifts from a finer k-mesh and from spin–orbit coupling. The potentials at the atoms of an r²SCAN superlattice line up the two layers, whose middles are held while the interfaces relax, and the barriers are the mean of its two interfaces'."}, "check_against_measurements": {"summary": "The barrier for electrons was compared with 10 measured junctions of β-(Al,Ga)₂O₃ on β-Ga₂O₃ (Bhuiyan et al., 2020, 2021 and 2023; Wakabayashi et al., 2018), each a valence offset from photoemission plus measured gaps, with up to 52% Al, which was rounded to eighths. Its mean error was 0.07 eV in a value and 0.12 eV in a change between two junctions, but nine of the ten come from one laboratory and are uncertain by 0.15 to 0.2 eV, and four are on (100), which isn't offered here since its calculated value depends by up to 0.2 eV on where the alloy's cell is cut. The barrier for holes, on which the type of alignment rests, failed its check, and the face's effect, alloys with In or more Al, other substrates and the gaps are unchecked.", "properties": {"barrier for electrons": {"bar": "met", "least_change_taken_as_resolved": "0.2 eV"}}, "failed": {"barrier for holes": "an error in a change of 0.133 eV, against a bar of 0.06 and 0.125 for predicting no change"}}, "warnings": "An alloy is one small ordered cell, the interfaces are undoped, and the atoms don't vibrate. Whether a layer could be grown, or would relax its strain, separate or take another structure, is untested.", "definitions": "The barrier for electrons is the second layer's conduction edge less the first's, and that for holes is the first's valence edge less the second's. Of the four methods, the last is the result, and the only one that the check against measurements speaks of. The substrate only sets the lattice in the plane. Strain is positive under tension, against a lattice that in an alloy is interpolated linearly between calculated ones.", "barriers_from_the_first_layer_into_the_second_eV": {"r²SCAN": {"electrons": -0.994, "holes": 0.199}, "HSE06": {"electrons": -0.88, "holes": 0.16}, "dielectric-dependent hybrid": {"electrons": -1.049, "holes": -0.168}, "that hybrid with spin–orbit coupling": {"electrons": -1.05, "holes": -0.169}}, "calculated_alignment": "straddling (type I)", "layers": [{"material": "β-Al₁.₅In₀.₅O₃", "is_an_ordered_model_of_an_alloy": true, "strains_along_the_cell_vectors_in_the_plane_percent": [1.14, 0.79], "principal_strains_in_the_plane_percent": [0.54, 1.25], "strain_along_the_growth_percent": 0.05, "mean_bonds_A": {"In–O": 2.147, "Al–O": 1.977, "Al–O in tetrahedra": 1.78}, "electronic_permittivity_r2scan": 3.22, "share_of_exact_exchange": 0.31, "orbitals_of_the_edges_r2scan": {"valence": {"O 2p": 0.969, "Al 3p": 0.02}, "conduction": {"O 2s": 0.279, "O 2p": 0.092, "In 5s": 0.325, "In 5p": 0.02, "Al 3s": 0.275, "Al 3p": 0.009}}, "gap_eV": {"r²SCAN": 3.607, "HSE06": 4.663, "dielectric-dependent hybrid": 6.006, "that hybrid with spin–orbit coupling": 6.008}, "structure_before_relaxing_A": {"symbols": ["O", "O", "O", "O", "O", "O", "O", "O", "O", "O", "O", "O", "In", "In", "Al", "Al", "Al", "Al", "Al", "Al"], "cell": [[5.838, 0.0, 0.0], [-2.859369, 12.045265, 0.0], [0.0, 0.0, 3.018788]], "positions": [[0.170384, 1.987469, 0.0], [2.792123, 2.083831, 0.0], [0.082119, 5.974451, 0.0], [2.896512, 6.070814, 0.0], [0.186507, 9.961434, 0.0], [2.808247, 10.057796, 0.0], [4.326197, 0.048181, 1.509394], [1.616192, 3.938802, 1.509394], [4.237931, 4.035164, 1.509394], [-1.259301, 8.010101, 1.509394], [1.362438, 8.106463, 1.509394], [-1.347566, 11.997084, 1.509394], [3.032682, 4.09539, 0.0], [-0.054052, 7.949875, 0.0], [1.375633, 1.927242, 1.509394], [1.602998, 10.118023, 1.509394], [4.383867, 1.084074, 0.0], [-1.405236, 10.961191, 0.0], [0.024449, 4.938559, 1.509394], [2.954182, 7.106706, 1.509394]]}, "structure_after_relaxing_A": {"symbols": ["O", "O", "O", "O", "O", "O", "O", "O", "O", "O", "O", "O", "In", "In", "Al", "Al", "Al", "Al", "Al", "Al"], "cell": [[5.838, 0.0, 0.0], [-2.859369, 12.045265, 0.0], [0.0, 0.0, 3.036382]], "positions": [[0.160405, 1.760032, -0.0], [2.755734, 1.888861, -0.0], [0.127245, 5.771064, 0.0], [2.851386, 6.274201, -0.0], [0.222897, 10.156404, 0.0], [2.818226, 10.285233, 0.0], [4.334078, 0.102238, 1.518191], [1.426563, 3.738595, 1.518191], [4.349927, 4.02044, 1.518191], [-1.371296, 8.024825, 1.518191], [1.552068, 8.306669, 1.518191], [-1.355448, 11.943027, 1.518191], [2.944228, 4.080319, 0.0], [0.034403, 7.964946, -0.0], [1.323997, 1.747683, 1.518191], [1.654634, 10.297582, 1.518191], [4.365744, 1.019844, -0.0], [-1.387113, 11.025421, 0.0], [0.029019, 4.845452, 1.518191], [2.949612, 7.199813, 1.518191]]}}, {"material": "β-In₀.₂₅Ga₁.₇₅O₃", "is_an_ordered_model_of_an_alloy": true, "strains_along_the_cell_vectors_in_the_plane_percent": [-0.39, -0.45], "principal_strains_in_the_plane_percent": [-0.47, -0.39], "strain_along_the_growth_percent": 0.3, "mean_bonds_A": {"In–O": 2.138, "Ga–O": 2.008, "Ga–O in tetrahedra": 1.845}, "electronic_permittivity_r2scan": 3.81, "share_of_exact_exchange": 0.263, "orbitals_of_the_edges_r2scan": {"valence": {"O 2p": 0.984, "Ga 3d": 0.011}, "conduction": {"O 2s": 0.31, "O 2p": 0.015, "In 5s": 0.105, "Ga 4s": 0.559, "Ga 4p": 0.01}}, "gap_eV": {"r²SCAN": 2.811, "HSE06": 3.943, "dielectric-dependent hybrid": 4.788, "that hybrid with spin–orbit coupling": 4.789}, "structure_before_relaxing_A": {"symbols": ["O", "O", "O", "O", "O", "O", "O", "O", "O", "O", "O", "O", "In", "Ga", "Ga", "Ga", "Ga", "Ga", "Ga", "Ga"], "cell": [[5.838, 0.0, 0.0], [-2.859369, 12.045265, 0.0], [0.0, 0.0, 3.093944]], "positions": [[0.170384, 1.987469, 0.0], [2.792123, 2.083831, 0.0], [0.082119, 5.974451, 0.0], [2.896512, 6.070814, 0.0], [0.186507, 9.961434, 0.0], [2.808247, 10.057796, 0.0], [4.326197, 0.048181, 1.546972], [1.616192, 3.938802, 1.546972], [4.237931, 4.035164, 1.546972], [-1.259301, 8.010101, 1.546972], [1.362438, 8.106463, 1.546972], [-1.347566, 11.997084, 1.546972], [3.032682, 4.09539, 0.0], [-0.054052, 7.949875, 0.0], [1.375633, 1.927242, 1.546972], [1.602998, 10.118023, 1.546972], [4.383867, 1.084074, 0.0], [-1.405236, 10.961191, 0.0], [0.024449, 4.938559, 1.546972], [2.954182, 7.106706, 1.546972]]}, "structure_after_relaxing_A": {"symbols": ["O", "O", "O", "O", "O", "O", "O", "O", "O", "O", "O", "O", "In", "Ga", "Ga", "Ga", "Ga", "Ga", "Ga", "Ga"], "cell": [[5.838, 0.0, 0.0], [-2.859369, 12.045265, 0.0], [0.0, 0.0, 3.095393]], "positions": [[0.133095, 1.853468, 0.0], [2.731254, 1.947012, 0.0], [0.134006, 6.039659, 0.0], [2.944563, 6.252527, 0.0], [0.184595, 9.971775, 0.0], [2.796929, 10.054368, 0.0], [4.312405, 0.004682, 1.547696], [1.510935, 3.869166, 1.547696], [4.39828, 4.026842, 1.547696], [-1.204889, 8.05146, 1.547696], [1.36902, 8.166368, 1.547696], [-1.388629, 11.930161, 1.547696], [3.015633, 4.12151, 0.0], [-0.018446, 7.987818, 0.0], [1.309706, 1.818257, 1.547696], [1.589974, 10.139452, 1.547696], [4.339997, 1.004918, 0.0], [-1.421862, 10.930908, 0.0], [0.061016, 5.030433, 1.547696], [2.988726, 7.251867, 1.547696]]}}], "superlattice": {"thicknesses_A": {"β-Al₁.₅In₀.₅O₃": 10.6, "β-In₀.₂₅Ga₁.₇₅O₃": 10.8}, "atoms_held": [2, 5, 9, 12, 16, 19, 22, 25, 29, 32, 36, 39, 44, 47, 50, 53, 58, 61, 64, 67, 71, 74, 78, 81, 85, 88, 93, 96, 100, 103, 107, 110, 113, 116, 121, 124, 127, 130, 135, 138], "structure_before_relaxing_A": {"symbols": ["O", "O", "O", "O", "O", "O", "O", "O", "O", "O", "O", "O", "O", "O", "O", "O", "O", "O", "O", "O", "O", "O", "O", "O", "O", "O", "O", "O", "O", "O", "O", "O", "O", "O", "O", "O", "O", "O", "O", "O", "O", "O", "In", "In", "In", "In", "In", "In", "In", "Al", "Al", "Al", "Al", "Al", "Al", "Al", "Al", "Al", "Al", "Al", "Al", "Al", "Al", "Al", "Al", "Al", "Al", "Al", "Al", "Al", "O", "O", "O", "O", "O", "O", "O", "O", "O", "O", "O", "O", "O", "O", "O", "O", "O", "O", "O", "O", "O", "O", "O", "O", "O", "O", "O", "O", "O", "O", "O", "O", "O", "O", "O", "O", "O", "O", "O", "O", "O", "O", "In", "In", "In", "Ga", "Ga", "Ga", "Ga", "Ga", "Ga", "Ga", "Ga", "Ga", "Ga", "Ga", "Ga", "Ga", "Ga", "Ga", "Ga", "Ga", "Ga", "Ga", "Ga", "Ga", "Ga", "Ga", "Ga", "Ga"], "cell": [[5.838, 0.0, 0.0], [-2.859369, 12.045265, 0.0], [0.0, 0.0, 21.461213]], "positions": [[0.160405, 1.760032, 0.0], [0.160405, 1.760032, 3.036382], [0.160405, 1.760032, 6.072764], [0.160405, 1.760032, 9.109146], [2.755734, 1.888861, 3.036382], [2.755734, 1.888861, 6.072764], [2.755734, 1.888861, 9.109146], [0.127245, 5.771064, 0.0], [0.127245, 5.771064, 3.036382], [0.127245, 5.771064, 6.072764], [0.127245, 5.771064, 9.109146], [2.851386, 6.274201, 3.036382], [2.851386, 6.274201, 6.072764], [2.851386, 6.274201, 9.109146], [0.222897, 10.156404, 0.0], [0.222897, 10.156404, 3.036382], [0.222897, 10.156404, 6.072764], [0.222897, 10.156404, 9.109146], [2.818226, 10.285233, 3.036382], [2.818226, 10.285233, 6.072764], [2.818226, 10.285233, 9.109146], [4.334078, 0.102238, 1.518191], [4.334078, 0.102238, 4.554573], [4.334078, 0.102238, 7.590955], [1.426563, 3.738595, 1.518191], [1.426563, 3.738595, 4.554573], [1.426563, 3.738595, 7.590955], [1.426563, 3.738595, 10.627337], [4.349927, 4.02044, 1.518191], [4.349927, 4.02044, 4.554573], [4.349927, 4.02044, 7.590955], [-1.371296, 8.024825, 1.518191], [-1.371296, 8.024825, 4.554573], [-1.371296, 8.024825, 7.590955], [-1.371296, 8.024825, 10.627337], [1.552068, 8.306669, 1.518191], [1.552068, 8.306669, 4.554573], [1.552068, 8.306669, 7.590955], [-1.355448, 11.943027, 1.518191], [-1.355448, 11.943027, 4.554573], [-1.355448, 11.943027, 7.590955], [-1.355448, 11.943027, 10.627337], [2.944228, 4.080319, 0.0], [2.944228, 4.080319, 3.036382], [2.944228, 4.080319, 6.072764], [2.944228, 4.080319, 9.109146], [0.034403, 7.964946, 3.036382], [0.034403, 7.964946, 6.072764], [0.034403, 7.964946, 9.109146], [1.323997, 1.747683, 1.518191], [1.323997, 1.747683, 4.554573], [1.323997, 1.747683, 7.590955], [1.654634, 10.297582, 1.518191], [1.654634, 10.297582, 4.554573], [1.654634, 10.297582, 7.590955], [1.654634, 10.297582, 10.627337], [4.365744, 1.019844, 0.0], [4.365744, 1.019844, 3.036382], [4.365744, 1.019844, 6.072764], [4.365744, 1.019844, 9.109146], [-1.387113, 11.025421, 3.036382], [-1.387113, 11.025421, 6.072764], [-1.387113, 11.025421, 9.109146], [0.029019, 4.845452, 1.518191], [0.029019, 4.845452, 4.554573], [0.029019, 4.845452, 7.590955], [2.949612, 7.199813, 1.518191], [2.949612, 7.199813, 4.554573], [2.949612, 7.199813, 7.590955], [2.949612, 7.199813, 10.627337], [0.133095, 1.853468, 12.175034], [0.133095, 1.853468, 15.270427], [0.133095, 1.853468, 18.36582], [2.731254, 1.947012, 12.175034], [2.731254, 1.947012, 15.270427], [2.731254, 1.947012, 18.36582], [2.731254, 1.947012, 0.0], [0.134006, 6.039659, 12.175034], [0.134006, 6.039659, 15.270427], [0.134006, 6.039659, 18.36582], [2.944563, 6.252527, 12.175034], [2.944563, 6.252527, 15.270427], [2.944563, 6.252527, 18.36582], [2.944563, 6.252527, 0.0], [0.184595, 9.971775, 12.175034], [0.184595, 9.971775, 15.270427], [0.184595, 9.971775, 18.36582], [2.796929, 10.054368, 12.175034], [2.796929, 10.054368, 15.270427], [2.796929, 10.054368, 18.36582], [2.796929, 10.054368, 0.0], [4.312405, 0.004682, 10.627337], [4.312405, 0.004682, 13.72273], [4.312405, 0.004682, 16.818123], [4.312405, 0.004682, 19.913516], [1.510935, 3.869166, 13.72273], [1.510935, 3.869166, 16.818123], [1.510935, 3.869166, 19.913516], [4.39828, 4.026842, 10.627337], [4.39828, 4.026842, 13.72273], [4.39828, 4.026842, 16.818123], [4.39828, 4.026842, 19.913516], [-1.204889, 8.05146, 13.72273], [-1.204889, 8.05146, 16.818123], [-1.204889, 8.05146, 19.913516], [1.36902, 8.166368, 10.627337], [1.36902, 8.166368, 13.72273], [1.36902, 8.166368, 16.818123], [1.36902, 8.166368, 19.913516], [-1.388629, 11.930161, 13.72273], [-1.388629, 11.930161, 16.818123], [-1.388629, 11.930161, 19.913516], [3.015633, 4.12151, 12.175034], [3.015633, 4.12151, 15.270427], [3.015633, 4.12151, 18.36582], [-0.018446, 7.987818, 12.175034], [-0.018446, 7.987818, 15.270427], [-0.018446, 7.987818, 18.36582], [-0.018446, 7.987818, 0.0], [1.309706, 1.818257, 10.627337], [1.309706, 1.818257, 13.72273], [1.309706, 1.818257, 16.818123], [1.309706, 1.818257, 19.913516], [1.589974, 10.139452, 13.72273], [1.589974, 10.139452, 16.818123], [1.589974, 10.139452, 19.913516], [4.339997, 1.004918, 12.175034], [4.339997, 1.004918, 15.270427], [4.339997, 1.004918, 18.36582], [-1.421862, 10.930908, 12.175034], [-1.421862, 10.930908, 15.270427], [-1.421862, 10.930908, 18.36582], [-1.421862, 10.930908, 0.0], [0.061016, 5.030433, 10.627337], [0.061016, 5.030433, 13.72273], [0.061016, 5.030433, 16.818123], [0.061016, 5.030433, 19.913516], [2.988726, 7.251867, 13.72273], [2.988726, 7.251867, 16.818123], [2.988726, 7.251867, 19.913516]]}, "structure_after_relaxing_A": {"symbols": ["O", "O", "O", "O", "O", "O", "O", "O", "O", "O", "O", "O", "O", "O", "O", "O", "O", "O", "O", "O", "O", "O", "O", "O", "O", "O", "O", "O", "O", "O", "O", "O", "O", "O", "O", "O", "O", "O", "O", "O", "O", "O", "In", "In", "In", "In", "In", "In", "In", "Al", "Al", "Al", "Al", "Al", "Al", "Al", "Al", "Al", "Al", "Al", "Al", "Al", "Al", "Al", "Al", "Al", "Al", "Al", "Al", "Al", "O", "O", "O", "O", "O", "O", "O", "O", "O", "O", "O", "O", "O", "O", "O", "O", "O", "O", "O", "O", "O", "O", "O", "O", "O", "O", "O", "O", "O", "O", "O", "O", "O", "O", "O", "O", "O", "O", "O", "O", "O", "O", "In", "In", "In", "Ga", "Ga", "Ga", "Ga", "Ga", "Ga", "Ga", "Ga", "Ga", "Ga", "Ga", "Ga", "Ga", "Ga", "Ga", "Ga", "Ga", "Ga", "Ga", "Ga", "Ga", "Ga", "Ga", "Ga", "Ga"], "cell": [[5.838, 0.0, 0.0], [-2.859369, 12.045265, 0.0], [0.0, 0.0, 21.461213]], "positions": [[0.127526, 1.777263, 0.058373], [0.153522, 1.767301, 3.043784], [0.160405, 1.760032, 6.072764], [0.120325, 1.781479, 9.047691], [2.760002, 1.906691, 3.031595], [2.755734, 1.888861, 6.072764], [2.767923, 1.908077, 9.057863], [0.143034, 5.97894, 0.073227], [0.150449, 5.788011, 3.060071], [0.127245, 5.771064, 6.072764], [0.144838, 5.835747, 9.03014], [2.896526, 6.315397, 3.009704], [2.851386, 6.274201, 6.072764], [2.90624, 6.327816, 9.147374], [0.207364, 10.001123, 0.04409], [0.214661, 10.138207, 3.030934], [0.222897, 10.156404, 6.072764], [0.209698, 10.132449, 9.118799], [2.81582, 10.246679, 3.037417], [2.818226, 10.285233, 6.072764], [2.810189, 10.222113, 9.10544], [4.322271, 0.056636, 1.525898], [4.334078, 0.102238, 4.554573], [4.327786, 0.076226, 7.579326], [1.437926, 3.782404, 1.502503], [1.426563, 3.738595, 4.554573], [1.437023, 3.747831, 7.59614], [1.495084, 3.82062, 10.65161], [4.390177, 4.063054, 1.51764], [4.349927, 4.02044, 4.554573], [4.349465, 4.031568, 7.591279], [-1.300531, 8.016855, 1.361674], [-1.371296, 8.024825, 4.554573], [-1.373015, 8.054546, 7.605043], [-1.305657, 8.02015, 10.804433], [1.497067, 8.252478, 1.442758], [1.552068, 8.306669, 4.554573], [1.536814, 8.30267, 7.602344], [-1.358834, 11.970838, 1.568852], [-1.355448, 11.943027, 4.554573], [-1.362833, 11.936162, 7.593692], [-1.369001, 11.919555, 10.590828], [2.999899, 4.087413, -0.015208], [2.956741, 4.111896, 3.022023], [2.944228, 4.080319, 6.072764], [2.964842, 4.121643, 9.118745], [0.014535, 7.948982, 2.990131], [0.034403, 7.964946, 6.072764], [0.00149, 7.967464, 9.167803], [1.330647, 1.779359, 1.542557], [1.323997, 1.747683, 4.554573], [1.335866, 1.755113, 7.577918], [1.608411, 10.231495, 1.544372], [1.654634, 10.297582, 4.554573], [1.649397, 10.268997, 7.575753], [1.609013, 10.21881, 10.603604], [4.35307, 1.003385, 0.028389], [4.362147, 1.01615, 3.031098], [4.365744, 1.019844, 6.072764], [4.346881, 1.00512, 9.085587], [-1.397434, 11.009742, 3.05011], [-1.387113, 11.025421, 6.072764], [-1.406742, 10.988662, 9.089257], [0.055706, 4.920522, 1.513621], [0.029019, 4.845452, 4.554573], [0.034313, 4.842256, 7.572965], [2.972307, 7.232508, 1.474383], [2.949612, 7.199813, 4.554573], [2.949889, 7.215254, 7.598671], [2.965354, 7.241281, 10.684673], [0.133761, 1.836974, 12.168687], [0.133095, 1.853468, 15.270427], [0.131947, 1.841198, 18.374437], [2.726799, 1.930103, 12.188207], [2.731254, 1.947012, 15.270427], [2.728399, 1.942361, 18.366038], [2.773931, 1.906252, 0.05122], [0.133485, 6.035499, 12.162146], [0.134006, 6.039659, 15.270427], [0.141694, 6.035907, 18.376466], [2.905176, 6.248194, 12.144422], [2.944563, 6.252527, 15.270427], [2.939471, 6.24367, 18.363715], [2.90327, 6.237416, 0.017487], [0.203408, 10.001794, 12.126117], [0.184595, 9.971775, 15.270427], [0.187045, 9.978805, 18.381425], [2.758349, 10.160535, 12.118658], [2.796929, 10.054368, 15.270427], [2.786232, 10.080178, 18.386036], [2.774269, 10.159685, 0.050432], [4.320799, 0.035707, 10.579284], [4.305408, 0.013409, 13.722238], [4.312405, 0.004682, 16.818123], [4.314371, 0.064377, 19.979512], [1.502603, 3.867565, 13.732029], [1.510935, 3.869166, 16.818123], [1.498084, 3.843972, 19.917566], [4.363928, 3.985477, 10.646652], [4.395542, 4.040849, 13.723253], [4.39828, 4.026842, 16.818123], [4.39689, 4.031609, 19.911221], [-1.214065, 8.052979, 13.743709], [-1.204889, 8.05146, 16.818123], [-1.200149, 8.026894, 19.892913], [1.490003, 8.254723, 10.718471], [1.376442, 8.17798, 13.718596], [1.36902, 8.166368, 16.818123], [1.380375, 8.177107, 19.920936], [-1.389047, 11.919201, 13.718733], [-1.388629, 11.930161, 16.818123], [-1.372553, 11.929783, 19.918941], [2.996061, 4.102283, 12.195397], [3.015633, 4.12151, 15.270427], [3.012543, 4.106086, 18.364024], [-0.008117, 8.017126, 12.227127], [-0.018446, 7.987818, 15.270427], [-0.011796, 7.992731, 18.356845], [0.006586, 7.991538, -0.05321], [1.299073, 1.783528, 10.605687], [1.309665, 1.802561, 13.717811], [1.309706, 1.818257, 16.818123], [1.284694, 1.801979, 19.944251], [1.605891, 10.160952, 13.703173], [1.589974, 10.139452, 16.818123], [1.59756, 10.184345, 19.948287], [4.337855, 0.990578, 12.155219], [4.339997, 1.004918, 15.270427], [4.334411, 0.995938, 18.383034], [-1.416649, 10.944174, 12.15219], [-1.421862, 10.930908, 15.270427], [-1.42105, 10.93805, 18.370331], [-1.407553, 10.960897, 0.027151], [0.036939, 4.961938, 10.652505], [0.061575, 5.03489, 13.72088], [0.061016, 5.030433, 16.818123], [0.061782, 5.035442, 19.934405], [2.987315, 7.230343, 13.709727], [2.988726, 7.251867, 16.818123], [2.98925, 7.227489, 19.920276]]}}, "run_times": ["r²SCAN relaxation of a strained layer in the DFT code, 2 runs (20 atoms): 21 to 39 s each on 16 vCPUs (AMD EPYC).", "r²SCAN bands and permittivity of a strained layer in the DFT code, 2 runs (20 atoms): 83 to 104 s each on 16 vCPUs (AMD EPYC, Intel Xeon).", "r²SCAN, HSE06, dielectric-dependent hybrid and spin–orbit levels of a strained layer in the DFT code, 2 runs (20 atoms): 61 to 79 s each on 16 vCPUs (AMD EPYC).", "r²SCAN relaxation of the superlattice (140 atoms): 157 s on 16 vCPUs (Intel Xeon)."]}